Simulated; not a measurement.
{"material": "monolayer SnO on Pt(110)", "family": "contacts to monolayer semiconductors", "design": {"channel": "SnO", "contact": "Pt", "face": "(110)"}, "system": "monolayer SnO on Pt(110)", "channel": "SnO", "contact": "Pt", "contact_structure": "fcc", "contact_face": "(110)", "method": "One unstrained sheet on a slab of the contact, relaxed in r²SCAN+rVV10 by our DFT code, with 0.1 eV of Gaussian smearing, from a structure that the learned potential PET-MAD had chosen and relaxed. The Fermi level and the electrostatic potential are from r²SCAN+rVV10 single points in our DFT code. The work of separation is from r²SCAN+rVV10 single points on the whole and its two parts, in our DFT code. The free sheet's HSE06 band edges, from our DFT code, with corrections for spin–orbit coupling and the k-mesh from r²SCAN+rVV10 in VASP 6.6.1 (our patched build), are placed by the electrostatic potential at the sheet's innermost atoms. The values are the cells' weighted mean. The sheet can shift the work function even of this contact's underside, so that is taken from a single point on each bare slab, with the contact's atoms left in place, in r²SCAN+rVV10 in our DFT code. The change in the vacuum level is counted from that bare underside too, so it includes any change that the sheet makes by moving the contact's top atoms.", "check_against_measurements": {"summary": "Against published spectra of 18 monolayers on clean conductors (such as those of Bruix et al.), hole barriers were 0.20 eV off (root mean square, and 0.64 at worst), and the change from one channel to another 0.13 eV off, while three monolayer transistors' electron barriers (Xing et al. and Liu et al.) were 0.16 to 0.63 eV under the calculated ones. The change from one contact to another is much less sure: in those spectra it was 0.23 eV off, no better than predicting no change (0.20), and in devices, mostly of thicker flakes that were calculated as one sheet, it was 0.34 eV off against 0.42, a gain that rests on one laboratory's series, with only 5 of 14 large calculated changes measured at half their size or more. One more measured contact gave no result, as its relaxation didn't settle. A later comparison, with one spectrum each of MoSSe, WSSe, PtTe₂, phosphorene, arsenene and PbI₂ (such as that of Sakano et al.), was worse: their hole barriers were 0.38 eV off (0.73 for phosphorene), and a change of channel 0.41 eV, against 0.73 for predicting none. Beyond those, only the dichalcogenides of Mo and W, PtSe₂, InSe and GaSe were compared. The other properties, the metallic compounds and most of the other contacts weren't.", "properties": {"electron barrier": {"bar": "missed, with an error of 0.23 eV in a change of contact in spectra, against 0.20 for predicting no change, though it met the bar in devices and, over all the spectra, for a change of channel", "least_change_taken_as_resolved": "0.45 eV"}, "hole barrier": {"bar": "missed, with an error of 0.23 eV in a change of contact in spectra, against 0.20 for predicting no change, though it met the bar in devices and, over all the spectra, for a change of channel", "least_change_taken_as_resolved": "0.45 eV"}}, "failed": {"a barrier's change between two contacts, against spectra": "an error in a change of 0.23 eV, against a bar of 0.40 and 0.20 for predicting no change, though it beat that against devices"}}, "limits": "This is an ideal, clean and static contact to an undoped sheet, unlike a metal that is evaporated straight onto one. The free sheet's edges are moved rigidly, which leaves out the contact's screening of the gap and the mixing of their states. Barriers read from transistors can be far lower. Only pure Fe, Co and Ni have spin, and no charge density wave is looked for, though a contact's free top layer can relax into one. A thin slab's work function and the change in its vacuum level swing with its thickness, and the sheet can settle differently on each slab. Here the two slabs' changes are 0.13 eV apart (2.5% of the work function).", "caution": "Some of these results are doubtful; see the notes after them.", "definitions": "The electron barrier is the sheet's conduction edge less the Fermi level, and the hole barrier the Fermi level less its valence edge. The spacing is between the two facing planes of atoms. The work of separation parts the two without letting either relax.", "free_sheet": {"structure": "litharge type", "lattice_A": [3.755, 3.755], "ionisation_energy_eV": 6.131, "electron_affinity_eV": 2.143}, "values": {"electron_barrier_eV": 2.568, "hole_barrier_eV": 1.42, "work_function_of_slab_underside_eV": 5.461, "vacuum_level_change_on_adding_sheet_eV": -0.794, "rigid_work_of_separation_J_per_m2": 3.01, "spacing_between_outer_planes_A": 1.94}, "cells": [{"contact_thickness": "6 planes", "contact_strains": [0.0147, -0.0433], "area_A2": 42.3, "weight": 0.5, "values": {"electron_barrier_eV": 2.573, "hole_barrier_eV": 1.416, "work_function_of_slab_underside_eV": 5.532, "vacuum_level_change_on_adding_sheet_eV": -0.861, "rigid_work_of_separation_J_per_m2": 3.035, "spacing_between_outer_planes_A": 1.939}, "largest_force_eV_per_A": 0.017, "structure_from_learned_potential": {"cell_A": [[3.755, 3.755, 0.0], [-7.51, 3.755, 0.0], [0.0, 0.0, 25.59]], "symbols": ["Sn", "Sn", "O", "O", "Sn", "Sn", "O", "O", "Sn", "Sn", "O", "O", "Pt", "Pt", "Pt", "Pt", "Pt", "Pt", "Pt", "Pt", "Pt", "Pt", "Pt", "Pt", "Pt", "Pt", "Pt", "Pt", "Pt", "Pt", "Pt", "Pt", "Pt", "Pt", "Pt", "Pt"], "positions_A": [[-0.945, 7.498, 18.59], [0.48, 8.924, 15.593], [-1.012, 9.28, 17.113], [0.832, 7.435, 17.121], [2.625, 3.465, 18.447], [4.407, 5.248, 16.26], [2.413, 5.142, 17.112], [4.595, 3.872, 17.768], [2.532, 7.315, 18.451], [4.309, 9.1, 16.261], [2.932, 9.285, 17.77], [4.204, 7.107, 17.111], [0.047, -0.045, 14.179], [-2.839, 2.868, 14.026], [1.926, 1.856, 14.023], [-0.984, 4.744, 14.179], [-3.279, 5.17, 12.592], [1.397, 4.228, 12.745], [-5.166, 3.284, 12.629], [-0.468, 2.337, 12.743], [-2.816, 2.816, 11.221], [-5.632, 5.632, 11.221], [-0.939, 4.694, 11.221], [-3.755, 7.51, 11.221], [1.408, 4.224, 9.756], [-5.163, 3.286, 9.756], [-0.469, 2.347, 9.756], [-3.286, 5.163, 9.756], [1.877, 1.877, 8.231], [-0.939, 4.694, 8.231], [0.0, 0.0, 8.231], [-2.816, 2.816, 8.231], [-5.163, 3.286, 7.0], [-0.469, 2.347, 7.0], [-3.286, 5.163, 7.0], [1.408, 4.224, 7.0]]}, "structure_after_dft": {"cell_A": [[3.755, 3.755, 0.0], [-7.51, 3.755, 0.0], [0.0, 0.0, 25.59]], "symbols": ["Sn", "Sn", "O", "O", "Sn", "Sn", "O", "O", "Sn", "Sn", "O", "O", "Pt", "Pt", "Pt", "Pt", "Pt", "Pt", "Pt", "Pt", "Pt", "Pt", "Pt", "Pt", "Pt", "Pt", "Pt", "Pt", "Pt", "Pt", "Pt", "Pt", "Pt", "Pt", "Pt", "Pt"], "positions_A": [[-0.953, 7.496, 18.548], [0.445, 8.896, 15.525], [-1.028, 9.271, 17.078], [0.82, 7.421, 17.077], [2.63, 3.46, 18.407], [4.408, 5.24, 16.213], [2.407, 5.117, 17.07], [4.596, 3.848, 17.716], [2.519, 7.321, 18.408], [4.3, 9.099, 16.215], [2.912, 9.287, 17.721], [4.179, 7.099, 17.072], [0.038, -0.05, 14.126], [-2.84, 2.832, 13.962], [1.897, 1.857, 13.962], [-0.996, 4.73, 14.131], [-3.285, 5.162, 12.599], [1.401, 4.224, 12.705], [-5.175, 3.274, 12.623], [-0.475, 2.337, 12.708], [-2.816, 2.816, 11.21], [-5.632, 5.632, 11.21], [-0.939, 4.694, 11.21], [-3.755, 7.51, 11.21], [1.408, 4.224, 9.806], [-5.163, 3.286, 9.806], [-0.469, 2.347, 9.806], [-3.286, 5.163, 9.806], [1.877, 1.877, 8.28], [-0.939, 4.694, 8.28], [0.0, 0.0, 8.28], [-2.816, 2.816, 8.28], [-5.163, 3.286, 7.082], [-0.469, 2.347, 7.082], [-3.286, 5.163, 7.082], [1.408, 4.224, 7.082]]}}, {"contact_thickness": "7 planes", "contact_strains": [0.0147, -0.0433], "area_A2": 42.3, "weight": 0.5, "values": {"electron_barrier_eV": 2.564, "hole_barrier_eV": 1.424, "work_function_of_slab_underside_eV": 5.39, "vacuum_level_change_on_adding_sheet_eV": -0.727, "rigid_work_of_separation_J_per_m2": 2.984, "spacing_between_outer_planes_A": 1.941}, "largest_force_eV_per_A": 0.011, "structure_from_learned_potential": {"cell_A": [[3.755, 3.755, 0.0], [-7.51, 3.755, 0.0], [0.0, 0.0, 27.013]], "symbols": ["Sn", "Sn", "O", "O", "Sn", "Sn", "O", "O", "Sn", "Sn", "O", "O", "Pt", "Pt", "Pt", "Pt", "Pt", "Pt", "Pt", "Pt", "Pt", "Pt", "Pt", "Pt", "Pt", "Pt", "Pt", "Pt", "Pt", "Pt", "Pt", "Pt", "Pt", "Pt", "Pt", "Pt", "Pt", "Pt", "Pt", "Pt"], "positions_A": [[-7.705, 10.032, 19.872], [-5.922, 11.817, 17.684], [-7.916, 11.712, 18.538], [-5.734, 10.44, 19.19], [-4.047, 6.366, 19.875], [-2.267, 8.154, 17.687], [-3.651, 8.338, 19.192], [-2.366, 6.163, 18.544], [-3.768, 10.307, 20.013], [-2.333, 11.742, 17.022], [-3.83, 12.094, 18.535], [-1.993, 10.24, 18.542], [-0.043, 0.044, 15.601], [-2.774, 2.773, 15.599], [1.854, 1.926, 15.446], [-0.891, 4.671, 15.442], [-3.284, 5.154, 14.195], [1.416, 4.231, 14.042], [-5.173, 3.287, 14.196], [-0.472, 2.344, 14.085], [-2.816, 2.816, 12.633], [-5.632, 5.632, 12.633], [-0.939, 4.694, 12.633], [-3.755, 7.51, 12.633], [1.408, 4.224, 11.198], [-5.163, 3.286, 11.198], [-0.469, 2.347, 11.198], [-3.286, 5.163, 11.198], [1.877, 1.877, 9.75], [-0.939, 4.694, 9.75], [0.0, 0.0, 9.75], [-2.816, 2.816, 9.75], [-5.163, 3.286, 8.226], [-0.469, 2.347, 8.226], [-3.286, 5.163, 8.226], [1.408, 4.224, 8.226], [-0.939, 4.694, 7.0], [-7.51, 3.755, 7.0], [-2.816, 2.816, 7.0], [-5.632, 5.632, 7.0]]}, "structure_after_dft": {"cell_A": [[3.755, 3.755, 0.0], [-7.51, 3.755, 0.0], [0.0, 0.0, 27.013]], "symbols": ["Sn", "Sn", "O", "O", "Sn", "Sn", "O", "O", "Sn", "Sn", "O", "O", "Pt", "Pt", "Pt", "Pt", "Pt", "Pt", "Pt", "Pt", "Pt", "Pt", "Pt", "Pt", "Pt", "Pt", "Pt", "Pt", "Pt", "Pt", "Pt", "Pt", "Pt", "Pt", "Pt", "Pt", "Pt", "Pt", "Pt", "Pt"], "positions_A": [[-7.702, 10.021, 19.833], [-5.923, 11.805, 17.64], [-7.925, 11.677, 18.493], [-5.737, 10.413, 19.144], [-4.059, 6.375, 19.834], [-2.275, 8.154, 17.641], [-3.668, 8.34, 19.144], [-2.401, 6.153, 18.496], [-3.773, 10.305, 19.969], [-2.358, 11.719, 16.95], [-3.852, 12.08, 18.496], [-1.999, 10.224, 18.497], [-0.04, 0.035, 15.549], [-2.774, 2.773, 15.551], [1.858, 1.91, 15.388], [-0.908, 4.678, 15.386], [-3.283, 5.153, 14.146], [1.416, 4.232, 14.027], [-5.17, 3.29, 14.144], [-0.473, 2.341, 14.06], [-2.816, 2.816, 12.624], [-5.632, 5.632, 12.624], [-0.939, 4.694, 12.624], [-3.755, 7.51, 12.624], [1.408, 4.224, 11.211], [-5.163, 3.286, 11.211], [-0.469, 2.347, 11.211], [-3.286, 5.163, 11.211], [1.877, 1.877, 9.804], [-0.939, 4.694, 9.804], [0.0, 0.0, 9.804], [-2.816, 2.816, 9.804], [-5.163, 3.286, 8.286], [-0.469, 2.347, 8.286], [-3.286, 5.163, 8.286], [1.408, 4.224, 8.286], [-0.939, 4.694, 7.075], [-7.51, 3.755, 7.075], [-2.816, 2.816, 7.075], [-5.632, 5.632, 7.075]]}}], "notes_on_the_results": {"notes": ["in the first cell, the atoms of the sheet's lowest plane lie from 1.48 to 2.17 Å over the contact's top plane, and the barriers are means over places that differ by up to 0.07 eV", "in the second cell, the atoms of the sheet's lowest plane lie from 1.48 to 2.17 Å over the contact's top plane, and the barriers are means over places that differ by up to 0.07 eV", "a bond in the sheet has changed by over 10%, so the barriers only say where the free sheet's edges would lie"]}, "run_times": ["starting structure from the learned potential PET-MAD, 2 runs (36 to 40 atoms): 63 to 74 s each on 16 vCPUs (AMD EPYC).", "r²SCAN+rVV10 relaxation in our DFT code, 2 runs (36 to 40 atoms): 97 to 218 s each on 16 vCPUs (AMD EPYC, Intel Xeon).", "r²SCAN+rVV10 single point in our DFT code, 2 runs (36 to 40 atoms): 148 to 174 s each on 16 vCPUs (AMD EPYC, Intel Xeon).", "r²SCAN+rVV10 single points on the whole and its two parts in our DFT code, 2 runs (36 to 40 atoms): 71 to 153 s each on 16 vCPUs (AMD EPYC).", "single point in r²SCAN+rVV10, in our DFT code, 2 runs (24 to 28 atoms): 74 to 292 s each on 8 vCPUs (AMD EPYC, Intel Xeon)."]}